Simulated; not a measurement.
{"film": "amorphous In–Ge oxide (In:Ge = 5:1)", "defect": "an oxygen vacancy", "series": "Oxygen vacancies in amorphous In–Ge oxide (In:Ge = 5:1), from site to site", "method": "Plane-wave PAW DFT in our DFT code, at the one k-point (¼, ¼, ¼) and at the film's own fixed lattice. r²SCAN found the structures, with the middle of a smooth cutoff at 330 eV in the searches and then at 540 eV. HSE06, DD-PBE0 and HISS are single points at those structures, at 510 eV. DD-PBE0 has 1/ε∞ = 0.26 of exact exchange, by the film's calculated ε∞, and HISS is a double range-separated hybrid. An even number of electrons was relaxed without spin, and then tested for a lower magnetic state in r²SCAN, but in the hybrids only at saddles with a narrow gap. \"HSE06, relaxed\" is no single point, but has each structure converged again in HSE06. At each charge DFT relaxed starting structures about the site, and for a full shell that stayed there a learned potential proposed more. The lowest form at the site was taken, which needn't be the lowest in the cell. Where hops were searched, it then settled, step by step, into any lower minimum that it reaches with its electrons kept, either over less than 0.2 eV or, if that minimum is no hop away, by a way no higher than its lowest hop. Values are for the settled form unless they say otherwise. A vacancy lies at that O site of the perfect film which is left over when all O are matched to those by the least movement, so it can move while trapped electrons stay on some of the same metals. An ionised one often settles at another site, and its main level then includes that move. Annealing, which wasn't done, would let an ionised one find lower sites and the glass close up further about it, and so raise its levels. Where no other start held two electrons, some moved metals or an O by 1 to 3 Å to make room for them, and how fast such a form arises is unknown. A formation energy has the Fermi level at the conduction edge, counts O from ½O₂ and H from ½H₂ at rest, and has Kumagai and Oba's correction for a charge's images. A level (q/q′) is the Fermi level at which those charges tie. Levels are counted from the same method's conduction edge in the perfect cell, with its atoms at rest, so a negative one is in the gap and a positive one in the band. That edge is at Γ, from a 2×2×2 mesh. Electrons that spread over more than a quarter of the atoms are the band's, and give no value. Atoms' shares and charges, lengths and harmonic wavenumbers are r²SCAN's. A free energy adds the ideal gas and three modes for each atom that comes or goes, and no other change in the film's vibrations or edges. To see whether the glass itself had relaxed, each full shell's form was undone, with any missing O put back in the best of up to 25 holes. A form one hop away wasn't, and may include such a gain. It's the end of one of the lowest few hops, and others may end lower. A metal counts as bonded to O and to H within 2.65 and 2.45 Å for In and 2.35 and 2.1 Å for Ge. A bond to O is broken or made if it passes that by 0.15 Å on both sides. Coordinates are in Å from the O, the vacant site, the H or the middle of two H.", "film's_making": "The film is modelled by 6 cubic and periodic cells of 155 atoms, with no surface and no hydrogen of their own. They're fully oxidised (In at +3, Ge at +4), so no cation dopes them, and they have no carriers. A learned potential cooled each from a melt, at 30 K/ps from 1,900 to 700 K, at no pressure. Its cations began mixed at random, and cells so small can't show whether they would separate. 1 more of this film's cells was dropped for beginning to crystallise. r²SCAN relaxed the cells to zero pressure, though a cube keeps a shear stress, mostly of 1 to 2 GPa, and aged them: it put a vacancy (neutral, and +2) or a proton at each O, or a hydride beside each metal atom, relaxed, undid that and relaxed again, and kept forms that were over 0.04 eV lower with no O–O or metal–metal bond. A wider search can still find lower ones. A sputtered or ALD film isn't made so, and its structure may differ.", "known_errors": "A random sample of defects was repeated, across some tens of amorphous oxides of In or Sn with various other cations. At the same structures, 34 r²SCAN levels differed in VASP by 0.03 eV, and 70 formation energies by 0.05 (root mean squares; 2 and 4% of the gap). From each method's conduction edge, 136 levels lay on average 0.53 eV higher in r²SCAN than in the RPA with G₀W₀'s edge, and 0.38 higher in HSE06 (20 and 14% of G₀W₀'s gap). DD-PBE0's and HISS's differed from the RPA's by 2 and 4% of it (root mean squares), though their gaps are 19 and 23% wider. None of those was a one-electron level, or that of a hydroxyl's own search. The following tests are of the same methods in amorphous In–Ga–Zn oxides, and not in this film. At 34 sites r²SCAN's search was repeated with twice the effort and another seed. Of their 60 forms, 49 kept their energy within 0.05 eV. Seven came out lower, by up to 0.4 eV (about 30% of r²SCAN's gap), and four higher, by up to 0.75. Forms in five compositions were relaxed again in cells eight times as large, in r²SCAN at the lower cutoff and with no new search. Some bare vacancies then gave their electrons to the band, and fell by 0.4 to 1.5 eV (30% of r²SCAN's gap or more), so the small cell can hold forms that a film wouldn't. They were all three neutral ones whose filled level lay within 0.3 eV of the conduction edge, three of 13 from there to 0.7, and seven of nine at +1 within 0.6, but none of 13 deeper forms. With electrons kept at the defect, 39 levels moved by 0.05 eV (root mean square; 4% of that gap), and 81 formation energies by 0.06, but 20 others, in which more than five atoms move over 0.5 Å, by 0.18 (15%). Where the ionised vacancy barely stays at its site, how far it settles depends on the search. ", "lab_check": "Nothing that this method gives for defects in this film has been checked against measurements. Against six measured amorphous oxides with Sn or Mg, HSE06's gaps were on average 31% too narrow, and HISS's and DD-PBE0's 12 and 15% off (root mean squares). What follows is of the same method in oxides of In, Ga and Zn alone. We found no measured thermodynamic level or formation energy of this defect in an amorphous film, so those and their trends with composition are unchecked. In crystalline ZnO, each method makes the vacancy deep, with no stable +1 charge, as is observed. Its filled level's depth there was 32% (1.0 eV) less than its absorption peak's energy in HSE06, which misses our bar of 0.8 eV, and 9 to 11% less in DD-PBE0 and HISS. With no bar set, 53 neutral vacancies' filled levels in amorphous InGaZnO₄ were compared with the mean optical depths of states in two sorts of transistor, which were put down to vacancies only by comparison with DFT. On average HSE06's were 17 and 31% too shallow, DD-PBE0's 36 and 13% too deep, and HISS's within 15%. HSE06's gap of amorphous InGaZnO₄ is 21% under measured ones, and DD-PBE0's and HISS's are 8 to 9% over.", "cell": {"atoms": "In50 Ge10 O95", "side_Å": 12.81, "film's_density_g/cm³": 6.45}, "site": "cell 3, site 83 (In2Ge), an O that was chosen at random, apart from its cell's others", "that_O_in_the_perfect_film": {"its_metals_(and_how_many_O_each_has)": "Ge at 1.77 Å (4 O), In at 2.11 Å (6 O), In at 2.19 Å (6 O)", "Bader_charge_e": -1.27, "electron's_potential_energy_over_the_mean_at_O_eV": -0.31, "atoms_within_3.5_Å_xyz": "O 0.00 0.00 0.00; Ge 1.20 0.98 0.86; In 0.22 -0.60 -2.01; In -1.68 1.37 -0.34; O 0.03 2.16 1.49; O -0.45 1.55 -2.30; O 2.31 1.65 -0.32; O -2.63 -0.38 -1.16; O 1.98 0.15 2.18; O 1.86 -2.01 -1.19; O -2.55 0.91 1.57; O -2.08 -2.18 1.49; O -0.51 -2.69 -1.97; In -1.92 -0.67 2.78"}, "cell's_gap_eV": {"r²SCAN": 1.35, "HSE06": 2.29, "DD-PBE0": 3.08, "HISS": 3.17, "HSE06, relaxed": 2.35}, "calculated_static_permittivity_in_the_correction": 15.0, "charges": [{"charge": "+2", "starting_structures": "28, of which 2 went to another place or bonding", "film's_change": {"furthest_move": "Ge by 0.79 Å", "move_over_0.5_Å": "1 Ge", "bonds_broken": "1 In–O and 1 Ge–O", "bonds_made": "1 Ge–O"}, "atoms_within_3.5_Å_xyz": "In 0.20 -0.68 -2.12; In -1.66 1.49 -0.29; O 0.07 2.04 1.05; O -0.32 1.36 -1.96; Ge 1.73 1.49 1.15; O -2.53 -0.33 -1.10; O 1.76 -1.91 -1.14; O 2.00 0.06 2.07; O 2.61 1.55 -0.37; O -2.45 1.00 1.63; O -1.95 -2.12 1.41; O -0.53 -2.71 -2.00; In -1.98 -0.68 2.79", "formation_energy_eV": {"r²SCAN": 2.99, "HSE06": 3.04, "DD-PBE0": 3.75, "HISS": 4.03, "HSE06, relaxed": 3.1}, "of_which_the_images'_correction_in_r²SCAN_eV": 0.35}, {"charge": "+1", "starting_structures": "3, of which 2 gave electrons to the conduction band", "trapped_electrons": {"of_the_highest_filled_level": "Ge with 3 O has 28% (and gains 0.60 e), In with 5 O has 8% (and gains 0.14 e)", "closest_of_those_metals": "Ge–In at 3.17 Å, against 3.42 in the perfect film"}, "film's_change": {"furthest_move": "O by 0.69 Å", "move_over_0.5_Å": "1 O", "bonds_broken": "1 In–O and 1 Ge–O"}, "trapped_electrons'_Kohn–Sham_level_eV": {"r²SCAN": -0.93, "HSE06": -1.55, "DD-PBE0": -2.31, "HISS": -2.27, "HSE06, relaxed": -1.55}, "formation_energy_eV": {"r²SCAN": 3.97, "HSE06": 4.0, "DD-PBE0": 4.37, "HISS": 4.73, "HSE06, relaxed": 4.06}, "of_which_the_images'_correction_in_r²SCAN_eV": 0.09}, {"charge": "0", "starting_structures": "26, of which 4 gave electrons to the conduction band", "trapped_electrons": {"of_the_highest_filled_level": "Ge with 3 O has 23% (and gains 0.88 e), In with 5 O has 11% (and gains 0.28 e)", "closest_of_those_metals": "Ge–In at 2.79 Å, against 3.42 in the perfect film"}, "film's_change": {"furthest_move": "O by 0.63 Å", "move_over_0.5_Å": "1 O and 1 Ge", "bonds_broken": "1 In–O and 1 Ge–O"}, "atoms_within_3.5_Å_xyz": "Ge 1.22 0.60 0.44; In 0.26 -0.58 -1.89; O 0.03 1.90 0.92; In -1.68 1.57 -0.38; O -0.41 1.56 -2.24; O -2.53 -0.29 -1.12; O 1.95 0.04 1.98; O 2.47 1.57 -0.44; O 1.95 -2.09 -1.18; O -2.56 1.01 1.54; O -1.96 -2.10 1.45; O -0.46 -2.69 -1.95; In -2.05 -0.58 2.75", "trapped_electrons'_Kohn–Sham_level_eV": {"r²SCAN": -0.82, "HSE06": -1.44, "DD-PBE0": -2.19, "HISS": -2.07, "HSE06, relaxed": -1.53}, "formation_energy_eV": {"r²SCAN": 3.51, "HSE06": 3.29, "DD-PBE0": 3.32, "HISS": 3.61, "HSE06, relaxed": 3.29}, "a_lower_form_one_hop_away": {"hop": "the vacancy moves", "barrier_in_r²SCAN_eV": 2.19, "formation_energy_eV": {"r²SCAN": 2.71, "HSE06": 2.48, "DD-PBE0": 2.51, "HISS": 2.86, "HSE06, relaxed": 2.51}}}], "level_(+2/0)_from_the_conduction_edge_eV": {"r²SCAN": 0.26, "HSE06": 0.13, "DD-PBE0": -0.21, "HISS": -0.21, "HSE06, relaxed": 0.1}, "that_level_with_the_lower_forms_one_hop_away_eV": {"r²SCAN": -0.14, "HSE06": -0.28, "DD-PBE0": -0.62, "HISS": -0.59, "HSE06, relaxed": -0.3}, "stable_charge_at_the_conduction_edge,_before_any_hop": {"r²SCAN": "+2", "HSE06": "+2", "DD-PBE0": "0", "HISS": "0", "HSE06, relaxed": "+2"}, "those_methods_agree_on_it": false, "levels_with_every_charge_at_the_chosen_site_eV": {"(+2/+1)": {"r²SCAN": 0.98, "HSE06": 0.96, "DD-PBE0": 0.63, "HISS": 0.69, "HSE06, relaxed": 0.95}, "(+1/0)": {"r²SCAN": -0.46, "HSE06": -0.71, "DD-PBE0": -1.05, "HISS": -1.11, "HSE06, relaxed": -0.76}}, "correlation_energy_U_there,_the_second_electron's_level_less_the_first's_eV": {"r²SCAN": -1.44, "HSE06": -1.67, "DD-PBE0": -1.68, "HISS": -1.81, "HSE06, relaxed": -1.71}, "notes": ["At charge +1, the program warns of unconfirmed_state in relaxed HSE06.", "In r²SCAN, HSE06 and relaxed HSE06, the other charge is the stable one after that hop."], "note_on_the_runs": "A run of rough relaxations has up to four, with the time of all and the steps of the longest.", "run_times": ["rough r²SCAN relaxations of a search, in our DFT code, 20 runs (154 to 155 atoms): 108 to 1,063 s each on 4 vCPUs (AMD EPYC, Intel Xeon).", "relaxations with a learned potential, and not DFT, 2 runs (154 atoms): 3 to 5 s each on one shared H100.", "r²SCAN relaxation and single point, in our DFT code, 4 runs (154 to 155 atoms): 223 to 1,655 s each on 8 vCPUs (Intel Xeon).", "single points in HSE06, DD-PBE0, HISS, with the search for lower states, in our DFT code, 4 runs (154 to 155 atoms): 39 to 189 s each on one H100.", "HSE06 relaxation and single point, in our DFT code, 4 runs (154 to 155 atoms): 23 to 83 s each on one H100.", "the molecule O₂ in each method, in our DFT code (2 atoms): 46 s on one H200.", "r²SCAN force constants by finite differences, in our DFT code (155 atoms): 331 s on 8 vCPUs (Intel Xeon).", "single points in r²SCAN, HSE06, DD-PBE0, HISS, with the search for lower states, in our DFT code (155 atoms): 109 s on one H100.", "single points in HSE06, with the search for lower states, in our DFT code (155 atoms): 38 s on one H100."]}